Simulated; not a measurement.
{"formula": "La2Ni3", "space_group": "Cmce", "property": "surface energy and work function", "of": {"face": "(0 1 0)", "termination": "La, with Ni at 0.63 Å beneath it as cut"}, "method": {"name": "r²SCAN on a slab", "program": "dft", "known_error": "In our r²SCAN tests, work functions were 0.2 eV too low on average and up to 0.7 (37 faces of 16 crystals), and five elements' mean surface energies within 21% of measurement; compounds' are untested."}, "notes": ["The slab has no spin, so any moment that Ni would take up at the face is left out.", "The surface stress is rough: in our test on one face of a metal, it went from 0.8 to 1.9 N/m with the mesh and the thickness.", "The cut breaks 30.5 La–Ni (3.03 to 3.41 Å) and 10.2 La–La (3.44 Å) bonds per nm², for the two new faces together.", "The slab is bare and stoichiometric. A learned potential (PET-OMat) chose its cut and starting positions, from which r²SCAN relaxed it. A reconstruction may have been missed, and no other thickness was tried."], "values": {"surface_energy_J_per_m2": 0.8, "work_function_eV": 2.58, "tensile_surface_stress_averaged_over_directions_N_per_m": 1.3, "outer_atoms_move_out_from_slab_middle_A": {"La": 0.04}}, "structure": {"cell": {"a": 4.96, "b": 9.621, "c": 7.943}, "sites": [["La", "8f", 0, 0.1539, 0.4052], ["Ni", "4a", 0, 0, 0], ["Ni", "8e", 0.25, 0.4113, 0.25]], "relaxed_in": "r²SCAN", "starting_structure": "a measured one from the Crystallography Open Database", "slab": {"atoms": 30, "thickness_A": 14.4, "surface_cell": {"a": 4.96, "b": 7.94, "gamma": 90.0}}}, "ground_state": {"method": "r²SCAN", "program": "dft", "energy_above_hull_meV_per_atom": 3, "magnetic_order": "none"}, "run_times": {"this_property": ["The learned potential PET-OMat, first guess at the structure, which DFT may not use (10 atoms): 13 s on 4 vCPUs (AMD EPYC).", "The learned potential PET-OMat, screening and relaxations of candidate slabs, 3 runs (at most 112 atoms): from 62 s (1 face) to 14 min (13 faces) on 16 vCPUs, summing to 16 min.", "r²SCAN relaxation in a fixed cell, 6 runs (cell with vacuum): from 37 s (30 atoms, 40 k-points, 4 steps) to 6.3 min (60 atoms, 20 k-points, 10 steps) on 16 vCPUs (AMD EPYC), summing to 16 min.", "r²SCAN single point, 12 runs: from 22 s (10 atoms, 1,089 k-points) to 2.8 min (60 atoms, 35 k-points, cell with vacuum) on 16 vCPUs (AMD EPYC), summing to 15 min.", "Together these used 13 vCPU-hours.", "These runs were for 6 cuts of its faces together."]}}